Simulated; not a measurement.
{"formula": "Fe3Co", "space_group": "Pmma", "property": "electric field gradients and quadrupole couplings", "method": {"name": "r²SCAN", "program": "dft", "known_error": "In our tests on 74 crystals, none a known magnet or with a U, 83 quadrupole couplings lay typically 10% from the measured ones, but small ones can be far off, and in four salts with nearly degenerate d orbitals Fe's Mössbauer splittings were mostly 1.6 to 3 times too large."}, "notes": ["The gradients are for atoms at rest. Vzz is the tensor's principal value of largest size. A coupling is the size of eQVzz/h, for the isotope's tabulated quadrupole moment Q (Stone, IAEA, INDC(NDS)-0833, 2021). A site's number counts its element's sites in the structure's order.", "The gradients are those of the magnetic state, whose order, uneven filling of the orbitals or slight distortion can give a site a gradient or an asymmetry that the structure's symmetry forbids. Where it makes a site's atoms differ, the largest is given. An NQR line leaves out the hyperfine field of that order, which would split it.", "The remaining notes are on the crystal's structure and ground state.", "r²SCAN puts the magnetic metals Cr, Fe and Co too low in energy beside many of their compounds, so one that has been made can seem unstable, most of all where that element is among its competing phases.", "r²SCAN can give a metal moments that are too large, or that the real one lacks, and can choose the wrong order."], "caution": "Some of these results are doubtful; see the notes after them.", "values": {"sites": {"Fe1": {"Vzz_1e21_V_per_m2": 2.17, "asymmetry": 0.53}, "Fe2": {"Vzz_1e21_V_per_m2": -0.73, "asymmetry": 0.47}, "Fe3": {"Vzz_1e21_V_per_m2": -1.25, "asymmetry": 0.73}, "Co": {"Vzz_1e21_V_per_m2": -1.49, "asymmetry": 0.23, "Vzz_axis": "along b", "isotope": "59Co", "quadrupole_coupling_size_MHz": 15.2, "highest_NQR_line_MHz": 3.23}}}, "structure": {"cell": {"a": 2.831, "b": 4.022, "c": 8.059}, "sites": [["Fe", "2e", 0.25, 0, 0.1258], ["Fe", "2e", 0.25, 0, 0.6249], ["Fe", "2f", 0.25, 0.5, 0.3713], ["Co", "2f", 0.25, 0.5, 0.8773]], "relaxed_in": "r²SCAN", "starting_structure": "a calculated one from the Alexandria database"}, "ground_state": {"method": "r²SCAN", "program": "dft", "energy_above_hull_meV_per_atom": 27, "magnetic_order": "ferromagnetic"}, "notes_on_the_results": {"notes": ["By Löwdin's projections, Co's d orbitals hold 7.75 electrons, and dxy + dx²−y² − (dxz + dyz)/2 − dz² is −0.04, with z along the axis of Vzz. These counts move charge from anions to cations, so they compare only between sites with like neighbours, and to about 0.03 electron. A positive imbalance makes Vzz more positive, but uneven p orbitals, which aren't counted, often outweigh it.", "At Fe1, Fe2 and Fe3, a coarser mesh of k-points may change the gradient by up to a quarter, or by 0.04 × 10²¹ V/m² where it is small.", "The remaining notes are on the crystal's structure and ground state.", "Another structure of this formula, one from the Materials Project in space group P4/mmm, lies 21 meV per atom below the crystal."]}, "run_times": {"this_property": ["r²SCAN single point with electric field gradients, 2 runs (8 atoms, spin-polarised): 71 s (2,016 k-points) and 2.0 min (4,000 k-points) on 16 vCPUs (AMD EPYC).", "r²SCAN single point (8 atoms, 936 k-points, spin-polarised): 36 s on 16 vCPUs (AMD EPYC).", "Together these used 61 vCPU-minutes."]}}